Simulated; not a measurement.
{"formula": "MgBeSn2As4", "space_group": "I-4", "property": "point defect", "of": {"defect": "Al on Be's site"}, "method": {"name": "HSE06 supercell at one k-point, with the atoms held where r²SCAN+rVV10 left them after a search in PBEsol, and corrected for its size", "program": "VASP 6.6.1, with our DFT code for the band gap and the permittivities, and pydefect 0.10.1 for the correction"}, "notes": ["Charges from +1 to −1 were calculated, in a supercell of 48 atoms whose images lie 10.9 Å apart. There, at one mean-value k-point, away from Γ, VASP relaxed ten defect structures with PBEsol, and then, with r²SCAN+rVV10, the best at each charge that the defect held. A relaxation stops, often at its first step in the second functional, once it is predicted to gain under 4 meV more in the first or 8 meV in the second, and that gain is counted. One that runs out of steps may have up to 50 meV left. The size correction (after Kumagai and Oba) uses a static permittivity of 13.0 to 13.3 by axis.", "Only the nearest neighbours are listed, so longer bonds may be left out.", "A shallow level's depth isn't the hybrid's own, since the model takes its mass and permittivity from the study in r²SCAN.", "The remaining notes are on the crystal's structure and ground state.", "With spin–orbit coupling a gap in r²SCAN+rVV10 is usually too narrow, so it needn't be nearer the real one than the gap without."], "caution": "Some of these results are doubtful; see the notes after them.", "structure": {"cell": {"a": 5.787, "c": 11.729}, "sites": [["Mg", "2a", 0, 0, 0], ["Be", "2c", 0, 0.5, 0.25], ["Sn", "2b", 0, 0, 0.5], ["Sn", "2d", 0, 0.5, 0.75], ["As", "8g", 0.2217, 0.273, 0.1341]], "relaxed_in": "r²SCAN+rVV10", "starting_structure": "a calculated one from the Open Quantum Materials Database"}, "values": {"host_band_gap_eV": 1.27, "stable_charges": [1, 0], "transition_levels": [{"charges": "+1/0", "above_valence_band_eV": 1.26, "below_conduction_band_eV": 0.01, "kind": "shallow donor"}]}, "ground_state": {"method": "r²SCAN+rVV10", "program": "our DFT code", "energy_above_hull_meV_per_atom": 23, "magnetic_order": "none"}, "notes_on_the_results": {"notes": ["VASP then ran HSE06 on two of the defect's structures and on the perfect cell, with the atoms held. Those are the states that were stable in r²SCAN or might become so, and the hybrid hasn't tested any other charge. The valence-band top is the perfect cell's highest level, moved by r²SCAN's step from its k-point to the true top, and the gap of 1.3 eV is HSE06's by our DFT code. These values leave out spin–orbit coupling, which narrows the ground state's gap by 0.10 eV.", "As the Fermi level rises through the gap, the defect's charge goes from +1 to 0. (+1/0) is shallow: no deeper state of its electron was found, and a hydrogen-like model with a calculated band mass of 0.13 free-electron masses binds it by roughly 0.01 eV. No negative state was found to be stable in the gap.", "Counting from the valence-band top, the study from r²SCAN+rVV10's energies, in the same gap, has (+1/0) shallow, about 0.01 eV from the conduction-band bottom by a hydrogen-like model.", "At a charge of +1, it has 4 As at 2.44 Å, where Be had 4 As at 2.28 Å.", "In HSE06 some of the charge is in a band at a charge of 0, so that state is left out.", "At a charge of −1 the extra electrons spread widely from each of the search's usual starting structures that settled in PBEsol, whose conduction band lies too low. So four distorted starting structures were relaxed again at a k-point where that band lies 0.16 eV higher. The lowest structure that kept those electrons localised wasn't the best at that charge back at the usual k-point. A DX centre isn't ruled out.", "These further numbers aren't settled. A state at a charge of 0 isn't counted, since some of the charge is in a band. If it is counted, then by HSE06's own states, at +1 and 0, (+1/0) lies 0.26 eV inside the conduction band. The energy of so spread an electron depends on the cell. At its one k-point, the perfect crystal's lowest empty level lies 0.55 eV above the conduction-band bottom, and the electron gains up to 0.11 eV by exchange with itself.", "The remaining notes are on the crystal's structure and ground state.", "At its size, the gap in r²SCAN+rVV10 is typically 20 to 40% too narrow, by our tests, and can be under half the real one."], "on_the_method": {"known_error": "Twenty donors' levels were 0.13 eV from measured ones on average, but the eight deeper than 0.1 eV were 0.3 off and the worst 1.2."}}, "run_times": {"this_property": ["Our DFT code, r²SCAN single point, 2 runs (8 atoms): 7 s (200 k-points) and 8 s (4×4×4 k-mesh) on 4 vCPUs.", "Our DFT code, r²SCAN single point with band energies, 2 runs (8 atoms, 128 k-points): 10 s (bands at 8 k-points) and 16 s (bands at 97 k-points) on 4 vCPUs.", "Our DFT code, HSE06 single point with band energies (8 atoms, 75 k-points, bands at 2 k-points): 49 s on 16 vCPUs (AMD EPYC).", "Our DFT code, r²SCAN single point with band energies (8 atoms, 5×5×5 k-mesh, bands at 4 k-points): 8 s on 4 vCPUs (Intel Xeon 6975P-C).", "Our DFT code, r²SCAN DFPT Γ-point phonons, permittivity and Born charges with their ground state (8 atoms, 128 k-points, 9×9×9 k-mesh for the density and further k-points of its own for the field's response): 9.2 min on 4 vCPUs (Intel Xeon Platinum 8259CL).", "pydefect, finite-size charge corrections, 11 runs: 2 to 3 s each on 4 vCPUs (AMD EPYC), summing to 30 s.", "Its runs, timed or not, include those on the perfect crystal, and the semilocal search for the defect's structures."]}}